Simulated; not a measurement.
{"formula": "MnRu", "space_group": "Pm-3m", "property": "orbital make-up of the electronic states", "method": {"name": "r²SCAN, with Löwdin's projections of the states", "program": "our DFT code", "known_error": "In our tests on 61 crystals, our DFT code and VASP agreed within 0.05 eV on a centre and 1 point on a share nine times in ten, but another choice of orbitals often changes a share by 10 to 60% of itself, and typically moves a centre by 0.1 eV, or by 0.3 for an early metal's d and 0.7 for a metal's p."}, "notes": ["Our DFT code projects the states on free atoms' orbitals, made orthogonal by Löwdin's method, and our own script averages over energy, so counts and shares are approximate.", "A shell's centre is the mean energy of the middle 80% of its filled states, over all its element's atoms, and its marks are the means around their 10% and 90% points. Its count includes its share of the bonds, so a formally empty shell has one too.", "Energies are from the Fermi level, and states are counted down to −12 eV. A shell may have gaps between its marks, so its centre is a mean and needn't be a level. Weight in a distant band can pull a mark far out, and the centre too.", "Densities of states are of both spins, and are converged to about 5%, except beside narrow peaks and in dips. Those at the Fermi level are averaged over about 0.1 eV, so beside a steep edge they take in its tail.", "The rest of the states lies in shells that aren't named, such as most elements' outer s, or in no orbital, as between the atoms. Most metals' empty p shells aren't projected on, so their neighbours' counts and shares take in part of that weight.", "The remaining notes are on the crystal's structure and ground state.", "r²SCAN can give a metal moments that are too large, or that the real one lacks, and can choose the wrong order.", "r²SCAN's large moments on Mn made several metals' volumes over 5% too large in our tests."], "values": {"filled_shells": {"Mn 3d": {"electrons_per_atom": 5.5, "centre_eV": -2.74, "lower_mark_eV": -4.7, "upper_mark_eV": -0.8}, "Ru 4d": {"electrons_per_atom": 7.4, "centre_eV": -2.66, "lower_mark_eV": -4.8, "upper_mark_eV": -0.7}}, "states_at_the_fermi_level_per_eV_per_atom": 0.48, "mean_states_per_eV_per_atom_in_ranges_from_the_fermi_level": {"−1.5 to 0 eV": 1.31, "−0.3 to 0 eV": 0.64, "0 to 0.3 eV": 0.44, "0 to 1.5 eV": 0.68}, "shares_at_the_fermi_level_percent": {"Ru 4d": 55, "Mn 3d": 24, "the rest": 20}, "states_at_the_fermi_level_per_eV_per_atom_of_its_element": {"Mn 3d": 0.23, "Ru 4d": 0.54}}, "structure": {"cell": {"a": 2.994}, "sites": [["Mn", "1a", 0, 0, 0], ["Ru", "1b", 0.5, 0.5, 0.5]], "relaxed_in": "r²SCAN", "starting_structure": "a calculated one from the Open Quantum Materials Database"}, "ground_state": {"method": "r²SCAN", "program": "our DFT code", "energy_above_hull_meV_per_atom": 0, "magnetic_order": "ferromagnetic"}, "notes_on_the_results": {"notes": ["Within 1.5 eV of the Fermi level the density of states, per eV and atom and averaged over about 0.1 eV, is highest (1.88) at −1.25 eV. Within 1.5 eV of the Fermi level it is lowest (0.43) at +0.20 eV."]}, "run_times": {"this_property": ["Our DFT code, r²SCAN single point with density of states (2 atoms, 12×12×12 k-mesh, 22×22×22 k-mesh for the density of states, spin-polarised): 15 s on 4 vCPUs (AMD EPYC)."]}}